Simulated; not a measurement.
{"formula": "Ca3Sb2F", "space_group": "Pnma", "property": "electric field gradients and quadrupole couplings", "method": {"name": "r²SCAN+rVV10", "program": "dft", "known_error": "In our tests on 74 crystals, 83 quadrupole couplings of various elements lay typically 10% from the measured ones, and within 25% four times in five, though small ones can be far off."}, "notes": ["The gradients are for atoms at rest. Vzz is the tensor's principal value of largest size. A coupling is the size of eQVzz/h, for the isotope's tabulated quadrupole moment Q (Stone, IAEA, INDC(NDS)-0833, 2021). A site's number counts its element's sites in the structure's order.", "Spin–orbit coupling is left out, which can move the gradients at and beside Sb. In our tests it moved some heavy elements' by next to nothing, and Bi's in Bi₂Se₃ by over half."], "caution": "Some of these results are doubtful; see the notes after them.", "values": {"sites": {"Ca1": {"Vzz_1e21_V_per_m2": -1.33, "asymmetry": 0.34, "isotope": "43Ca", "quadrupole_coupling_size_MHz": 1.31, "highest_NQR_line_MHz": 0.277}, "Ca2": {"Vzz_1e21_V_per_m2": -1.49, "asymmetry": 0.17, "isotope": "43Ca", "quadrupole_coupling_size_MHz": 1.47, "highest_NQR_line_MHz": 0.314}, "Ca3": {"Vzz_1e21_V_per_m2": 1.43, "asymmetry": 0.93, "isotope": "43Ca", "quadrupole_coupling_size_MHz": 1.41, "highest_NQR_line_MHz": 0.274}, "Sb1": {"Vzz_1e21_V_per_m2": 35.0, "asymmetry": 0.25, "Vzz_axis": "along b", "isotope": "121Sb", "quadrupole_coupling_size_MHz": 460, "highest_NQR_line_MHz": 136}, "Sb2": {"Vzz_1e21_V_per_m2": 24.3, "asymmetry": 0.3, "Vzz_axis": "along b", "isotope": "121Sb", "quadrupole_coupling_size_MHz": 319, "highest_NQR_line_MHz": 94.2}, "F": {"Vzz_1e21_V_per_m2": 0.43, "asymmetry": 0.6}}}, "structure": {"cell": {"a": 9.167, "b": 3.945, "c": 17.605}, "sites": [["Ca", "4c", 0.0215, 0.25, 0.1039], ["Ca", "4c", 0.1217, 0.25, 0.5805], ["Ca", "4c", 0.3101, 0.25, 0.7721], ["Sb", "4c", 0.2481, 0.25, 0.9549], ["Sb", "4c", 0.4298, 0.25, 0.2194], ["F", "4c", 0.3591, 0.25, 0.6348]], "relaxed_in": "r²SCAN+rVV10", "starting_structure": "a calculated one from the Alexandria database"}, "ground_state": {"method": "r²SCAN+rVV10", "program": "dft", "energy_above_hull_meV_per_atom": 41, "magnetic_order": "none"}, "notes_on_the_results": {"notes": ["By Löwdin's projections, Sb1's p orbital along the axis of Vzz holds 1.13 electrons, and the two across it 1.49 each on average; Sb2's p orbital along the axis of Vzz holds 1.21 electrons, and the two across it 1.47 each on average. These counts move charge from anions to cations, so they compare only between sites with like neighbours, and to about 0.03 electron. In our tests such counts followed large changes of a gradient, but not always those of about 10%.", "At Ca1, Ca2, Ca3 and F, a coarser mesh of k-points may change the gradient by up to a quarter, or by 0.04 × 10²¹ V/m² where it is small.", "Where the asymmetry is near 1, Vzz's sign and axis say little."]}, "run_times": {"this_property": ["r²SCAN+rVV10 single point with electric field gradients, 2 runs (24 atoms): 25 s (144 k-points) and 38 s (312 k-points) on 16 vCPUs (AMD EPYC).", "r²SCAN+rVV10 single point (24 atoms, 144 k-points): 39 s on 16 vCPUs (AMD EPYC).", "Together these used 27 vCPU-minutes."]}}